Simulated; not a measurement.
{"formula": "MgF2", "space_group": "P4_2/mnm", "property": "a first look at the phonon spectrum and its stability", "method": {"name": "harmonic phonons in a learned potential, starting from the crystal as relaxed in r²SCAN", "program": "the learned potential PET-OMat", "settings": {"potential": "PET-OMat"}, "run_in": "PET-OMat", "by_quantity": ["highest phonon at Γ without LO–TO splitting: PET-OMat, harmonic, on a structure that the potential relaxed and DFT didn't"], "in_general": "The potential, and not DFT, relaxes the crystal. Force constants come from moving each atom in a supercell. A potential has no electric fields or spins, so the LO–TO splitting is missing. In PET-MAD, 14 of 217 non-magnetic crystals known at room temperature have imaginary modes, and nine in ten of the stable ones' entropies lie within 8% of measured ones (CRC Handbook; Robie and Hemingway, 1995). The potential gives the forces, and no DFT is run. Our own scripts relax the crystal, and find the force constants and frequencies at the calculated wavevectors. phonopy interpolates, and the scripts sum over its modes."}, "notes": ["Dispersion: every mode's frequency in cm⁻¹ along three lines from Γ, in the reciprocal axes of the conventional cell, up to the wave that doubles the primitive cell. A point with * is interpolated."], "caution": "Some of these results are doubtful; see the notes after them.", "values": {"has_no_imaginary_phonon_by_a_learned_potential": false, "lowest_optical_phonon_at_Γ_(negative_if_imaginary)_by_a_learned_potential_in_cm⁻¹": -18, "highest_phonon_at_Γ_without_the_LO_shift_by_a_learned_potential_in_cm⁻¹": 491, "lowest_phonon_among_the_waves_that_double_the_cell_(negative_if_imaginary)_by_a_learned_potential_in_cm⁻¹": 94, "most_imaginary_phonon_(negative_or_0_if_there_is_none)_by_a_learned_potential_in_cm⁻¹": -18, "top_of_the_phonon_spectrum_by_a_learned_potential_in_cm⁻¹": 574, "mean_phonon_frequency_by_a_learned_potential_in_cm⁻¹": null, "ratio_of_the_lowest_phonon_gap's_upper_edge_to_its_lower_(1_if_there_is_no_gap)_by_a_learned_potential": null, "zero-point_energy_by_a_learned_potential_in_meV_per_atom": null, "vibrational_entropy_at_298_K_by_a_learned_potential_in_J/(K·mol_of_atoms)": null, "harmonic_heat_capacity_at_298_K_by_a_learned_potential_in_J/(K·mol_of_atoms)": null}, "structure": {"cell": {"a": 4.622, "c": 3.047}, "sites": [["Mg", "2a", 0, 0, 0], ["F", "4f", 0.3029, 0.3029, 0]], "relaxed_in": "r²SCAN", "starting_structure": "a measured one from the Crystallography Open Database"}, "notes_on_the_results": {"notes": ["Harmonic phonons in the learned potential PET-OMat, which learned PBE, from moving each atom in a supercell at least 13 Å across. The potential itself relaxed the crystal, to 11.36 Å³ per atom, and every value here is for that structure, which DFT didn't relax. The potential has no electric fields, so a polar insulator's LO–TO splitting is missing, and the top of its spectrum may be too low.", "Stability: there are imaginary modes at 1 of the 11 wavevectors that were calculated. The lowest mode is 18i cm⁻¹ at Γ. It has 100% of its kinetic energy on F, and moves the atoms mostly perpendicular to c. F moves furthest. So in this potential the crystal would distort at 0 K. A potential can invent such a mode, and only DFT can settle it.", "At Γ the optical modes are at 18i, 198, 235 (×2), 272, 277 (×2), 380, 385, 392 (×2), 403, 428 (×2) and 491 cm⁻¹. The whole spectrum's top is 574 cm⁻¹.", "On the zone's boundary, where a wave doubles the cell, the lowest mode at each point is 94 cm⁻¹ at A, 105 cm⁻¹ at M, 129 cm⁻¹ at X, 157 cm⁻¹ at R and 186 cm⁻¹ at Z.", "The following don't count as values, since they need every mode to be real. With every imaginary mode taken as a real one of the same size, the sums over the zone give a mean frequency of 307 cm⁻¹, a zero-point energy of 57.0 meV per atom, and at 298 K an entropy of 20.0 and a heat capacity of 20.5 J/(K·mol of atoms).", "Along (ζ, 0, 0), ζ = 0: 18i, 0 (×3), 198, 235 (×2), 272, 277 (×2), 380, 385, 392 (×2), 403, 428 (×2), 491; ζ = 1/8*: 28, 36, 47, 54, 194, 239, 250, 268, 278, 279, 371, 380, 386, 399, 403, 431, 448, 499; ζ = 1/4*: 62, 77, 90, 107, 183, 244, 256, 267, 279, 281, 356, 372, 380, 402, 402, 436, 494, 519; ζ = 3/8*: 99, 111, 122, 160, 163, 237, 246, 265, 280, 282, 343, 354, 384, 398, 411, 433, 534, 540; ζ = 1/2: 129 (×2), 134 (×2), 205 (×2), 252 (×2), 282 (×2), 342 (×2), 391 (×2), 423 (×2), 549 (×2).", "Along (ζ, ζ, 0), ζ = 0: as above; ζ = 1/8*: 22, 40, 55, 93, 191, 230, 263, 264, 277, 280, 358, 380, 395, 399, 403, 431, 469, 503; ζ = 1/4*: 55, 85, 109, 159, 173, 218, 240, 246, 278, 283, 341, 381, 400, 406, 408, 444, 501, 542; ζ = 3/8*: 88, 126, 151, 153, 154, 198, 202, 222, 279, 281, 371, 387, 394, 412, 426, 466, 484, 541; ζ = 1/2: 105 (×2), 143 (×2), 191 (×2), 192 (×2), 279 (×2), 391 (×2), 414 (×2), 468 (×2), 476 (×2).", "Along (0, 0, ζ), ζ = 0: as above; ζ = 1/8*: 54, 74 (×2), 122, 230 (×2), 231, 266, 292 (×2), 383 (×2), 387, 402, 424 (×2), 473, 488; ζ = 1/4: 97, 112 (×2), 202, 213 (×2), 249, 306, 315 (×2), 358 (×2), 393, 404, 411 (×2), 478, 569; ζ = 3/8*: 140, 156 (×2), 198 (×2), 223, 270, 291 (×2), 361 (×2), 365, 401 (×2), 402, 406, 474, 555; ζ = 1/2: 186 (×2), 197 (×2), 221 (×2), 239 (×2), 345 (×2), 369 (×2), 400 (×2), 410 (×2), 498 (×2)."], "on_the_method": {"caveats": ["Stability: there are imaginary modes at 1 of the 11 wavevectors that were calculated.", "The following don't count as values, since they need every mode to be real. With every imaginary mode taken as a real one of the same size, the sums over the zone give a mean frequency of 307 cm⁻¹, a zero-point energy of 57.0 meV per atom, and at 298 K an entropy of 20.0 and a heat capacity of 20.5 J/(K·mol of atoms)."]}}, "run_times": {"this_calculation": ["The learned potential PET-OMat, relaxation, and finite-displacement phonons in a supercell (192 atoms, 36 displacements): 31 s on 4 vCPUs (AMD EPYC).", "phonopy, phonon spectrum and thermal properties from given force constants (6 atoms): 1 s on 4 vCPUs (AMD EPYC).", "phonopy, phonon dispersion from given force constants (6 atoms): 2 s on 4 vCPUs (AMD EPYC).", "Together these used 2.3 vCPU-minutes."]}}